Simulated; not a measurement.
{"formula": "Y3Pt2Au", "space_group": "P4/mmm", "property": "plasma frequency and Fermi velocity", "method": {"name": "r²SCAN", "program": "The DFT code and BoltzTraP2 26.3.1", "known_error": "In our tests on 28 metals, its plasma frequencies missed the measured ones by 13% in the median and were mostly too high, most of all in the magnets Fe and FeSn, at 1.7 and 2.6 times the measured."}, "notes": ["BoltzTraP2 interpolated the bands from 371 irreducible k-points. The sums over the Fermi surface are at 300 K, without spin–orbit coupling. The plasma frequency is Drude's, unscreened. All electrons are taken to have one mean free path λ, which isn't calculated. Correlations that make electrons heavier are left out."], "structure": {"cell": {"a": 3.508, "c": 10.608}, "sites": [["Y", "1a", 0, 0, 0], ["Y", "2g", 0, 0, 0.324], ["Pt", "2h", 0.5, 0.5, 0.1636], ["Au", "1d", 0.5, 0.5, 0.5]], "relaxed_in": "r²SCAN", "starting_structure": "a calculated one from the Alexandria database"}, "values": {"plasma_frequency_eV": 5.58, "rms_fermi_velocity_1e5_m_per_s": 6.82, "resistivity_times_mean_free_path_1e-16_ohm_m2": 11.3, "lowest_plasma_frequency_eV": 4.87, "highest_plasma_frequency_eV": 5.9, "resistivity_times_mean_free_path_along_best_axis_1e-16_ohm_m2": 10.3, "resistivity_times_mean_free_path_along_worst_axis_1e-16_ohm_m2": 14.1}, "ground_state": {"method": "r²SCAN", "program": "dft", "energy_above_hull_meV_per_atom": 67, "magnetic_order": "none"}, "notes_on_the_results": {"notes": ["The plasma frequency is 5.90 eV in the ab plane and 4.87 along c, with a root mean square of 5.58. On their own k-mesh, these sums have 0.56 states per eV and atom at the Fermi level.", "The resistivity times λ is 10.3 × 10⁻¹⁶ Ω m² in the ab plane and 14.1 along c, with a harmonic mean of 11.3."]}, "run_times": {"this_property": ["r²SCAN single point with band energies, 2 runs (6 atoms, 324 k-points): 12 s (bands at 72 k-points) and 14 s (bands at 164 k-points) on 4 vCPUs (Intel Xeon).", "r²SCAN single point with band energies, 3 runs (6 atoms, 324 k-points): from 8 s to 9 s (both of those: bands at 320 k-points) on 16 vCPUs (AMD EPYC), summing to 26 s.", "BoltzTraP2, band interpolation and Boltzmann transport, 3 runs (6 atoms, 6 bands): from 8 s (72 irreducible k-points) to 13 s (371 irreducible k-points) on 4 vCPUs (AMD EPYC), summing to 31 s.", "Together these used 11 vCPU-minutes."]}}